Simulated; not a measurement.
{"formula": "Ba2MgPt3Sn4", "space_group": "P-4m2", "property": "orbital make-up of the electronic states", "method": {"name": "r²SCAN, with Löwdin's projections of the states", "program": "our DFT code", "known_error": "In our tests on 61 crystals, our DFT code and VASP agreed within 0.05 eV on a centre and 1 point on a share nine times in ten, but another choice of orbitals often changes a share by 10 to 60% of itself, and typically moves a centre by 0.1 eV, or by 0.3 for an early metal's d and 0.7 for a metal's p."}, "notes": ["Our DFT code projects the states on free atoms' orbitals, made orthogonal by Löwdin's method, and our own script averages over energy, so counts and shares are approximate.", "A shell's centre is the mean energy of the middle 80% of its filled states, over all its element's atoms, and its marks are the means around their 10% and 90% points. Its count includes its share of the bonds, so a formally empty shell has one too.", "Energies are from the Fermi level, and states are counted down to −12 eV, or −17 for Ba 5p, Sn 5s and Sn 5p. A shell may have gaps between its marks, so its centre is a mean and needn't be a level. Weight in a distant band can pull a mark far out, and the centre too.", "Densities of states are of both spins, and are converged to about 5%, except beside narrow peaks and in dips. Those at the Fermi level are averaged over about 0.1 eV, so beside a steep edge they take in its tail.", "The rest of the states lies in shells that aren't named, such as most elements' outer s, or in no orbital, as between the atoms. Most metals' empty p shells aren't projected on, so their neighbours' counts and shares take in part of that weight.", "The empty d shell of Ba is projected on for the shares, and not for the counts.", "The d shell of Ba is wide enough to take in part of the neighbours' states, so its weight at the Fermi level can be too high.", "These states are calculated without spin–orbit coupling, which would split Ba 5p, Pt 5d and Sn 5p."], "structure": {"cell": {"a": 4.735, "c": 11.164}, "sites": [["Ba", "2g", 0, 0.5, 0.2519], ["Mg", "1a", 0, 0, 0], ["Pt", "1b", 0.5, 0.5, 0], ["Pt", "2g", 0, 0.5, 0.619], ["Sn", "1c", 0.5, 0.5, 0.5], ["Sn", "1d", 0, 0, 0.5], ["Sn", "2g", 0, 0.5, 0.8627]], "relaxed_in": "r²SCAN", "starting_structure": "a calculated one from the Alexandria database"}, "values": {"filled_shells": {"Ba 5p": {"electrons_per_atom": 6.0, "centre_eV": -13.36, "lower_mark_eV": -13.5, "upper_mark_eV": -12.6}, "Pt 5d": {"electrons_per_atom": 9.2, "centre_eV": -3.15, "lower_mark_eV": -4.5, "upper_mark_eV": -1.6}, "Sn 5s": {"electrons_per_atom": 1.6, "centre_eV": -7.41, "lower_mark_eV": -9.3, "upper_mark_eV": -2.3}, "Sn 5p": {"electrons_per_atom": 3.1, "centre_eV": -2.65, "lower_mark_eV": -6.0, "upper_mark_eV": -0.4}}, "states_at_the_fermi_level_per_eV_per_atom": 0.45, "mean_states_per_eV_per_atom_in_ranges_from_the_fermi_level": {"−1.5 to 0 eV": 0.58, "−0.3 to 0 eV": 0.49, "0 to 0.3 eV": 0.42, "0 to 1.5 eV": 0.35}, "shares_at_the_fermi_level_percent": {"Sn 5p": 48, "Ba 5d": 21, "Pt 5d": 19, "Sn 5s": 4, "the rest": 9}, "states_at_the_fermi_level_per_eV_per_atom_of_its_element": {"Ba 5d": 0.47, "Pt 5d": 0.29, "Sn 5s": 0.041, "Sn 5p": 0.54}}, "ground_state": {"method": "r²SCAN", "program": "our DFT code", "energy_above_hull_meV_per_atom": 55, "magnetic_order": "none"}, "notes_on_the_results": {"notes": ["Within 1.5 eV of the Fermi level the density of states, per eV and atom and averaged over about 0.1 eV, is highest (0.70) at −0.45 eV. Within 1.5 eV of the Fermi level it is lowest (0.21) at the upper end of that range."]}, "run_times": {"this_property": ["Our DFT code, r²SCAN single point with density of states, 2 runs (10 atoms, 256 k-points, 1,176-point k-mesh for the density of states): 45 to 50 s each on 16 vCPUs (Intel Xeon).", "Of these, the runs added for the analysis of the shells (methods run: r²SCAN) used 12 vCPU-minutes.", "Of these, the runs added for the analysis of the Fermi level (methods run: r²SCAN) used 13 vCPU-minutes.", "A calculation may also rest on runs that weren't added for it."]}}